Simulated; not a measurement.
{"formula": "CuScS2", "space_group": "P3m1", "property": "point defect", "of": {"defect": "Cu on Sc's site"}, "method": {"name": "HSE06 supercell at one k-point, with the atoms held where r²SCAN left them after a search in PBEsol, and corrected for its size", "program": "VASP 6.6.1, with our DFT code for the band gap and the permittivities, and pydefect 0.10.1 for the correction", "known_error": "This sort of defect wasn't checked systematically, but donors' levels deeper than 0.1 eV were 0.3 eV from measured ones on average, and anion vacancies' 0.5 eV; it binds localised holes less deeply than our study in r²SCAN, by up to 2 eV in the widest gaps."}, "notes": ["Charges from 0 to −4 were calculated, in a supercell of 48 atoms whose images lie 9.6 Å apart. There, at one mean-value k-point, away from Γ, VASP relaxed 13 defect structures with PBEsol, and then, with r²SCAN, the best at each charge that the defect held. A relaxation stops, often at its first step in the second functional, once it is predicted to gain under 4 meV more in the first or 8 meV in the second, and that gain is counted. One that runs out of steps may have up to 50 meV left. The size correction (after Kumagai and Oba) uses a static permittivity of 12 to 21 by axis.", "Where Cu has a partly filled d or f shell, its levels are less sure, since its structures and spins are r²SCAN's, and a hybrid too can misplace such a shell.", "Only the nearest neighbours are listed, so longer bonds may be left out.", "The remaining notes are on the crystal's structure and ground state.", "r²SCAN puts Cu's and Ag's filled d levels too high, so such a compound's gap is typically 0.6 to 1.1 eV too narrow, and can close."], "values": {"host_band_gap_eV": 1.89, "stable_charges": [0, -1, -2], "further_charges_may_be_stable": true, "transition_levels": [{"charges": "0/-1", "above_valence_band_eV": null, "below_conduction_band_eV": null}, {"charges": "-1/-2", "above_valence_band_eV": 0.37, "below_conduction_band_eV": 1.52}]}, "structure": {"cell": {"a": 3.735, "c": 5.997}, "sites": [["Cu", "1a", 0, 0, 0], ["Sc", "1b", "1/3", "2/3", 0.3989], ["S", "1a", 0, 0, 0.6232], ["S", "1c", "2/3", "1/3", 0.1401]], "relaxed_in": "r²SCAN", "starting_structure": "a measured one from the Crystallography Open Database"}, "ground_state": {"method": "r²SCAN", "program": "our DFT code", "energy_above_hull_meV_per_atom": 0, "magnetic_order": "none"}, "notes_on_the_results": {"notes": ["VASP then ran HSE06 on two of the defect's structures and on the perfect cell, with the atoms held. Those are the states that were stable in r²SCAN or might become so, and the hybrid hasn't tested any other charge. The valence-band top is the perfect cell's highest level, moved by r²SCAN's step from its k-point to the true top, and the gap of 1.9 eV is HSE06's by our DFT code.", "As the Fermi level rises through the gap, the defect's charge goes from 0 to −1, then −2. (0/−1) isn't settled: at a charge of 0, a further hole may well be held like the one before it, but this method can't show by how much. (−1/−2) lies 0.37 eV above the valence-band top and 1.52 eV below the conduction-band bottom. It isn't known whether the defect can turn positive.", "Counting from the valence-band top, the study from r²SCAN's energies, in the same gap, has (0/−1) not settled; (−1/−2) at 0.35 eV. That study's energy at a charge of −1 isn't plain r²SCAN's, whose self-interaction tends to spread a carrier. The trapped hole's energy is taken from its orbital, as calculated in the same structure without that carrier.", "At a charge of −2, it has 3 S at 2.22 Å, where Sc had 6 S at 2.54 to 2.66 Å (of which 3 S are now 3.63 Å away), and lies 1.3 Å off the site. At a charge of −1, with one unpaired electron and 49% of the atoms' spin on one Cu, it has 3 S at 2.20 to 2.27 Å, where Sc had 6 S at 2.54 to 2.66 Å (of which 3 S are now 3.32 to 3.59 Å away), and lies 1.2 Å off the site.", "With self-interaction taken out, the study in r²SCAN traps a hole 0.35 eV from the valence-band top, at a charge of −1. Methods can differ by half an eV or more on such a carrier, even on one structure."]}, "run_times": {"this_property": ["Our DFT code, r²SCAN single point (4 atoms, 144 k-points): 5 s on 4 vCPUs (AMD EPYC).", "Our DFT code, HSE06 single point with band energies (4 atoms, 243 k-points, bands at 2 k-points): 26 s on 16 vCPUs (AMD EPYC).", "Our DFT code, r²SCAN single point with band energies (4 atoms, 288 k-points, bands at 4 k-points): 6 s on 4 vCPUs (AMD EPYC).", "Our DFT code, r²SCAN DFPT Γ-point phonons, permittivity and Born charges with their ground state (4 atoms, 243 k-points, further k-points of its own for the field's response): 38 s on 4 vCPUs (AMD EPYC).", "pydefect, finite-size charge corrections, 16 runs: 2 to 3 s each on 4 vCPUs, summing to 41 s.", "Its runs, timed or not, include those on the perfect crystal, and the semilocal search for the defect's structures."]}}